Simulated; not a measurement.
{"formula": "Ba2MgGe2O7", "space_group": "P-42_1m", "property": "piezoelectric response", "method": {"name": "r²SCAN, from the Berry phases and stresses of strained cells, the Born charges and the vibrations at Γ, at 0 K", "program": "dft", "known_error": "In our tests of r²SCAN on three crystals like wurtzite, d₃₃ was 2 to 20% from the measured one, and a soft crystal's coefficients, or those whose electrons' and atoms' parts largely cancel, can be much further off."}, "notes": ["The coefficients are the independent ones of one domain, in Voigt's notation, with x along a and y in the plane of a and b. e is for a held strain, and d for a free crystal.", "The remaining notes are on the crystal's structure and ground state.", "The gap in r²SCAN is typically 20 to 30% too narrow, by our tests."], "values": {"largest_longitudinal_e_C_per_m2": 0.08, "largest_longitudinal_d_pC_per_N": 1.2, "largest_shear_d_pC_per_N": 4.1, "size_of_hydrostatic_d_pC_per_N": 0.0, "largest_longitudinal_g_mV_m_per_N": 15.3, "largest_thickness_coupling_k2_percent": 0.1, "largest_shear_thickness_coupling_k2_percent": 0.7, "largest_clamped_film_e31f_C_per_m2": 0.16, "largest_harvesting_figure_GPa": 0.4, "e_C_per_m2": {"e14": 0.14, "e36": -0.09}, "d_pC_per_N": {"d14": 4.1, "d36": -2.1}, "elastic_constants_GPa": {"C11": 130, "C12": 60.1, "C13": 56.3, "C33": 124, "C44": 35.5, "C66": 43.2}}, "structure": {"cell": {"a": 8.387, "c": 5.562}, "sites": [["Ba", "4e", 0.1651, 0.6651, 0.491], ["Mg", "2a", 0, 0, 0], ["Ge", "4e", 0.3589, 0.8589, 0.0421], ["O", "2c", 0, 0.5, 0.8393], ["O", "4e", 0.3612, 0.8612, 0.7315], ["O", "8f", 0.0793, 0.1829, 0.8142]], "relaxed_in": "r²SCAN", "starting_structure": "a calculated one from the Materials Project"}, "ground_state": {"method": "r²SCAN", "program": "dft", "energy_above_hull_meV_per_atom": 0, "magnetic_order": "none"}, "notes_on_the_results": {"notes": ["The longitudinal e is largest in size along (x, y, z) = (0.58, 0.58, 0.58), at +0.08 C/m². Of that, +0.03 comes from the electrons with the atoms held, and +0.05 from the atoms' shifts.", "A plate's most nearly longitudinal thickness vibration has a coupling k² of up to 0.1%, with the plate's normal along (x, y, z) = (0.56, 0.56, 0.61). Along it, the static permittivity with the cell held is 8.4, and the stiffness against stretching is 131 GPa. A shear thickness vibration's k² is up to 0.7%, with the normal along the lattice's [110].", "In a film that its substrate holds in the plane, the transverse coefficient e₃₁,f, which is the charge on its faces for a stretch in the plane, is up to 0.16 C/m² in size, with the film's normal along (x, y, z) = (0.52, 0.52, 0.67). The harvesting figure e₃₁,f²/ε is up to 0.4 GPa, with the normal along (x, y, z) = (0.52, 0.52, 0.69), where the film's relative permittivity is 8.3.", "In size, the largest longitudinal d is 1.2 pC/N, along (x, y, z) = (0.58, 0.58, 0.58). The largest voltage coefficient g of a plate with electrodes on its faces, which is d over the free crystal's permittivity, both along its normal, is 15.3 mV m/N, along (x, y, z) = (0.57, 0.57, 0.59). The largest shear coefficient of any cut is 4.1 pC/N in size, with the field along a, and the shear in the plane normal to the field. The crystal isn't polar, so an equal pressure on all sides gives no polarisation."]}, "run_times": {"this_property": ["r²SCAN DFPT Γ-point phonons, permittivity and Born charges with their ground state (24 atoms, 24 k-points, 96-point k-mesh for the field's response in a reduced basis): 4.5 min on 16 vCPUs (AMD EPYC).", "r²SCAN single point with Berry-phase polarisation, 5 runs (24 atoms, 45 k-points): 50 to 91 s each on 4 vCPUs (AMD EPYC), summing to 6.0 min.", "Together these used 95 vCPU-minutes."]}}